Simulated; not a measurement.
{"title": "HF breaking the Si–Si back bond of (*O)(*Si)(*SiF)SiF, on Si(100)-(2×1), with one F on each dimer atom", "sort": "cleavage of a back bond", "process": "chemical etching, by neutral molecules or atoms in a vacuum, with no ions, light or solvent", "equation": "(*O)(*Si)(*SiF)SiF + HF(g) → (*O)(*SiF)SiF₂ + *SiH", "notation": "A star marks an atom that is bound to the rest of the solid, a dot a dangling bond, and (g) one molecule or atom in the gas.", "surface": "Si(100)-(2×1), with one F on each dimer atom. An O atom was put into one of the reacting atom's bonds to the solid.", "molecules": ["HF, hydrogen fluoride"], "series": [{"series": "A molecule breaks one of a surface atom's bonds (the proton's relay: none; the surface: Si(100)-(2×1), with one F on each dimer atom; the site: 1; the bond: to *Si (a back bond); the atom's end groups: F; the atom's bonds to the solid: 3; the O atoms in its back bonds: 1)", "what_changes": "the etchant", "here": "HF"}, {"series": "A molecule breaks one of a surface atom's bonds (the etchant: HF; the proton's relay: none; the surface: Si(100)-(2×1), with one F on each dimer atom; the site: 1; the atom's end groups: F; the atom's bonds to the solid: 3; the O atoms in its back bonds: 1; the kind of bond: one to the solid)", "what_changes": "the bond", "here": "to *Si (a back bond)"}, {"series": "A molecule breaks one of a surface atom's bonds (the etchant: HF; the proton's relay: none; the surface: Si(100)-(2×1), with one F on each dimer atom; the site: 1; the bond: to *Si (a back bond); the atom's end groups: F; the atom's bonds to the solid: 3)", "what_changes": "the O atoms in its back bonds", "here": "1"}, {"series": "A molecule breaks one of a surface atom's bonds (the etchant: HX; the proton's relay: none; the surface: Si(100)-(2×1), with one X on each dimer atom; the site: 1; the bond: to *Si (a back bond); the atom's end groups: X; the atom's bonds to the solid: 3; the O atoms in its back bonds: 1)", "what_changes": "the halogen X", "here": "F"}], "method": {"slab": "The slab was cut from the bulk crystal, with 7 atomic layers and an H-capped back. The lowest 2 layers and their H are held. For this record DFT relaxed all but the 32 held atoms of the slab's 81 (Si₅₆H₁₆OF₈), in a periodic cell of 10.87 by 10.87 Å at 90° (1.18 nm²) that is 25 Å high. The cell's sides and the held atoms' places were set beforehand, with our DFT code, another plane-wave PAW code.", "dft": "Plane-wave PAW DFT in VASP 6.6.1, with a cutoff of 500 eV, a 2×2 mesh of k-points shifted from Γ by 0.5 and 0.5 of a step, Gaussian smearing of 0.01 eV and a dipole correction. Each gas is one molecule in a box, at the same cutoff. The PAW datasets are VASP's F_GW_new, H_GW, O_GW_new and Si, whose projectors are applied in real space on slabs. Structures were converged on r²SCAN+rVV10's own forces, to 0.03 eV/Å unless a doubt says otherwise, by our optimiser, in which a learned potential only chooses the next point. Each energy is then a single point from a fresh start, with its total moment held at a whole number. Where a closed shell on a slab had orbitals that polarise easily, or a narrow gap, a start with opposed moments was tried too, and a triplet if that won, if the gap was narrow or, in r²SCAN+rVV10, if one atom had filled and empty levels close together. A molecule with a small gap was tried at other total moments. Other methods began from r²SCAN+rVV10's moments, and on a slab kept an open shell's total. The lowest state is given, and that search can miss a lower one. The values in HSE06-D3(BJ), rev-vdW-DF2 and RPBE are such single points on r²SCAN+rVV10's structures, and not those methods' own minima or saddles. RPBE has no dispersion term, so can put a state that dispersion binds, as it does a large adsorbed molecule, far too high. Short launches in RPBE start each run, seed its spins, and print the charges of r²SCAN+rVV10's orbitals, which they then hold still. Their energies and forces, of which VASP can warn, aren't used. HSE06's exact exchange is on VASP's coarser grid (PRECFOCK = Fast), which by an estimate puts about 1% of such cases off by 0.02 to 0.05 eV, or over 10% of a small value.", "search": "Paths were searched with the potential PET-MAD (PET-MAD-S 1.6, learned from r²SCAN without spin), with D3(BJ) added. From 1 choice of reacting atoms it relaxed 97 poses with the bonds half made, tried to climb from 3 of them to saddles, and drove the bonds from 10 other starts, and found 13 paths, repeats included. 2 of the lowest paths were then tried in DFT. The record gives one that runs downhill from the gas if there is one, and otherwise the lowest, preferring those without side reactions. Each saddle has a negative curvature in DFT, and was followed down on both sides. A lower path, or another reaction altogether, may exist. Any barrier between the gas and the path's start wasn't searched for in DFT. Beside those counts, a second search from 23 new starts, with another learned potential, offered DFT one further path. The lowest product was also sought by a second search, from new starts.", "clusters": "A value “on a cluster” is the slab's in HSE06-D3(BJ), plus the named method's less HSE06-D3(BJ)'s on H14F2OSi8, which is cut from each structure around the reacting atoms, with H on its 13 cut bonds. A gas is its own cluster. Those runs are PySCF's, all-electron and scalar-relativistic (X2C), with density fitting and no counterpoise correction. The functionals are in x2c-TZVPPall with added diffuse functions, and the VV10 and rVV10 terms are evaluated on densities that were converged without them. Whatever the cluster leaves out, such as most of a molecule's binding by dispersion, stays the hybrid's. As a test of the cut, the change from r²SCAN+rVV10 to HSE06-D3(BJ) in the barrier differs by 0.03 eV between cluster and slab, or 2% of that value. In six steps of deposition, ωB97M-V's values on a cluster lay a mean 0.07 eV (6%) from its values on the whole slab in our DFT code, mostly binding more, and 0.19 eV (25%) for one adsorption.", "zero_point_terms": "They are harmonic, from the vibrations of 10 atoms at and around the reacting bonds, with all the others held. DFT's are from central differences of 0.03 Å, which soften the turning of an X–H, so that a free H₂'s or HF's reads up to about 200i cm⁻¹. "}, "known_errors": ["Where 17 saddles from the same search were set against experiments, mostly for small molecules on silicon and metals, r²SCAN+rVV10's energy from the gas was off by 0.38 eV on average (70% of their mean size), and too low in 16. Against seven measured activation energies of eliminations from silanes, halodisilanes and germanes in the gas, r²SCAN+rVV10 with zero-point terms was off by 0.18 eV on average (8%), and missed our mark on the changes between like reactions (0.28 eV off, or about 100% of their mean size). On those molecules ωB97M-V (7%) and CCSD(T) (5%) met our marks. The highest step of one atom's removal didn't predict the measured activation energies of eight whole etches of Si and SiO₂, and missed our mark. Three of those, all by halogens or their atoms, had a stage for which no path to a stable product was found, and the other five were off by 0.8 eV on average (about 80%). These checks, and any counts of repeated searches, are from calculations in our DFT code, another code. The quickest 26 of 28 steps that were searched afresh in both codes had the same sort of outcome, though in one a search found only a part of the path. Their r²SCAN+rVV10 barriers and other energies differed by a mean 0.018 eV (under 2%), and by at most 0.05 eV but for two reaction energies (0.13 and 0.28 eV), whose searches probably found different products. The other 2 weren't compared.", "In a random 44 steps with a whole barrier, a harder search from another seed moved that by a mean 0.04 eV (3%), and lowered no highest saddle by over 0.05 eV, but in two it found only a barrier 0.3 or 0.5 eV (5 or 48%) higher. Of eight with a partial or stray path, it lowered one by 1.05 eV (75% of those barriers' mean). Of 11 with no barrier, it gave a saddle in one. ", "Energies are electronic ones, extrapolated to no smearing, with no zero-point, thermal or entropy terms and no spin–orbit coupling. They hold for this slab and coverage, and the slab's size wasn't varied for this case."], "reacting_bonds": {"mechanism_searched": "The reacting Si atom gains F, and the Si atom from which it parts gains H.", "site_and_mechanism": "directly", "bonds_to_form": ["Si49–F82", "Si41–H83"], "bonds_to_break": ["F82–H83", "Si49–Si41"]}, "outcome": "One saddle was found on the path.", "values": [{"quantity": "barrier", "definition": "The energy of the saddle less that of the path's start.", "eV": {"r²SCAN+rVV10": 1.53, "HSE06-D3(BJ)": 1.6, "rev-vdW-DF2": 1.47, "RPBE": 1.48, "ωB97M-V on a cluster": 1.65}, "agreement": "The slab's 3 methods with dispersion span 0.13 eV, or 8% of r²SCAN+rVV10's value.", "zero_point_term_to_add_eV": {"r²SCAN+rVV10": -0.06}}, {"quantity": "saddle's energy from the gas", "definition": "The energy of the saddle less that of the reactants apart. It's negative where the saddle lies below the gas's level.", "eV": {"r²SCAN+rVV10": 1.07, "HSE06-D3(BJ)": 1.24, "rev-vdW-DF2": 1.09, "RPBE": 1.46, "ωB97M-V on a cluster": 1.26}, "agreement": "The slab's 3 methods with dispersion agree on the sign, and span 0.17 eV, or 16% of r²SCAN+rVV10's value. RPBE, without dispersion, has the same sign as r²SCAN+rVV10.", "zero_point_term_to_add_eV": {"r²SCAN+rVV10": -0.01}}, {"quantity": "reverse barrier", "definition": "The energy of the saddle less that of the path's end.", "eV": {"r²SCAN+rVV10": 2.56, "HSE06-D3(BJ)": 2.5, "rev-vdW-DF2": 2.37, "RPBE": 2.39, "ωB97M-V on a cluster": 2.73}, "agreement": "The slab's 3 methods with dispersion span 0.19 eV, or 7% of r²SCAN+rVV10's value.", "zero_point_term_to_add_eV": {"r²SCAN+rVV10": -0.05}}, {"quantity": "adsorption energy", "definition": "The energy of the path's start less that of the reactants apart. It's negative where the gas binds, before it reacts. Only places near the reacting sites were searched.", "eV": {"r²SCAN+rVV10": -0.47, "HSE06-D3(BJ)": -0.36, "rev-vdW-DF2": -0.39, "RPBE": -0.02, "ωB97M-V on a cluster": -0.39}, "agreement": "The slab's 3 methods with dispersion agree on the sign, and span 0.11 eV, or 23% of r²SCAN+rVV10's value.", "zero_point_term_to_add_eV": {"r²SCAN+rVV10": 0.05}}, {"quantity": "reaction energy", "definition": "The energy of the path's end less that of the reactants apart. It's negative where the step releases energy. The product is the minimum in which this path ends, and may not be the lowest.", "eV": {"r²SCAN+rVV10": -1.49, "HSE06-D3(BJ)": -1.25, "rev-vdW-DF2": -1.29, "RPBE": -0.93, "ωB97M-V on a cluster": -1.47}, "agreement": "The slab's 3 methods with dispersion agree on the sign, and span 0.24 eV, or 16% of r²SCAN+rVV10's value. RPBE, without dispersion, has the same sign as r²SCAN+rVV10.", "zero_point_term_to_add_eV": {"r²SCAN+rVV10": 0.04}}], "rate_constants": {"about": "log₁₀ of rates in s⁻¹ over one saddle at one site, by harmonic transition-state theory. Each takes its method's energies, and r²SCAN+rVV10's quantum vibrations of the atoms that the zero-point terms cover, with those under 50 cm⁻¹ raised to that. The spread is that of the methods with dispersion. It isn't the whole error, since tunnelling, other paths, anharmonic motion and the other atoms' entropy are left out. None is given where a barrier is too low for the theory, or from a molecule that the method binds by under 3kT. They haven't been checked against measurements, and aren't rates of growth or etching.", "tables": [{"of": "From the gas over the saddle. It's for a free site and an ideal gas at 1 Torr, and holds while adsorbed molecules mostly desorb again. None is given where they would mostly fill the site.", "rates": [{"celsius": 25, "log10_per_second": {"r²SCAN+rVV10": -14.7, "HSE06-D3(BJ)": -17.7, "rev-vdW-DF2": -15.0, "RPBE": -21.3, "ωB97M-V on a cluster": -17.9}, "spread_in_decades": 3.2}, {"celsius": 250, "log10_per_second": {"r²SCAN+rVV10": -7.1, "HSE06-D3(BJ)": -8.8, "rev-vdW-DF2": -7.2, "RPBE": -10.9, "ωB97M-V on a cluster": -8.9}, "spread_in_decades": 1.8}, {"celsius": 600, "log10_per_second": {"r²SCAN+rVV10": -2.9, "HSE06-D3(BJ)": -3.9, "rev-vdW-DF2": -3.0, "RPBE": -5.2, "ωB97M-V on a cluster": -4.0}, "spread_in_decades": 1.1}]}, {"of": "From the path's start over the saddle. The molecule can desorb instead, so this doesn't rank gases by how readily they react.", "rates": [{"celsius": 25, "log10_per_second": {"r²SCAN+rVV10": -12.7, "HSE06-D3(BJ)": -13.8, "rev-vdW-DF2": -11.7, "RPBE": null, "ωB97M-V on a cluster": -14.7}, "spread_in_decades": 3.0}, {"celsius": 250, "log10_per_second": {"r²SCAN+rVV10": -2.1, "HSE06-D3(BJ)": -2.7, "rev-vdW-DF2": -1.5, "RPBE": null, "ωB97M-V on a cluster": -3.2}, "spread_in_decades": 1.7}, {"celsius": 600, "log10_per_second": {"r²SCAN+rVV10": 3.6, "HSE06-D3(BJ)": 3.2, "rev-vdW-DF2": 3.9, "RPBE": null, "ωB97M-V on a cluster": 2.9}, "spread_in_decades": 1.0}]}, {"of": "Backwards from the path's end over the saddle.", "rates": [{"celsius": 25, "log10_per_second": {"r²SCAN+rVV10": -29.9, "HSE06-D3(BJ)": -28.8, "rev-vdW-DF2": -26.7, "RPBE": -27.0, "ωB97M-V on a cluster": -32.7}, "spread_in_decades": 6.0}, {"celsius": 250, "log10_per_second": {"r²SCAN+rVV10": -11.4, "HSE06-D3(BJ)": -10.8, "rev-vdW-DF2": -9.6, "RPBE": -9.8, "ωB97M-V on a cluster": -13.0}, "spread_in_decades": 3.4}, {"celsius": 600, "log10_per_second": {"r²SCAN+rVV10": -1.6, "HSE06-D3(BJ)": -1.2, "rev-vdW-DF2": -0.5, "RPBE": -0.6, "ωB97M-V on a cluster": -2.5}, "spread_in_decades": 2.0}]}]}, "notes": ["A separate search over sites and conformers found no product of this equation alone that lies more than 0.05 eV below this path's."], "states": {"about": "All of these are r²SCAN+rVV10's, unless a key names another method. An atom's number is its place in the cell, and a bonded neighbour is any atom within about 1.3 times the sum of the covalent radii, which at a saddle can be a mere contact. Energies count from the surface before the step, with any arriving gas far away. An imaginary wavenumber is from DFT's curvature along a direction that the optimiser's model gave, so its size is roughly a lower limit. Stiff vibrations are the harmonic ones above 1300 cm⁻¹, of the atoms around the reacting bonds alone. A slab's gap and edges are those of the whole thin slab at its k-points, surface states and underside included, so they aren't the material's own. Those points omit Γ, so they can overstate even the slab's gap, and serve only to compare states. Where a molecule has no bound empty level, its LUMO is a state of its box. The dipole is the whole cell's, and is positive where its positive end is on top. Bader's charges are left out where their basins were doubtful, and on a slab with covalent bonds between like atoms, where their signs can mislead. Hirshfeld's are on another scale, and are usually several times smaller. ", "in_order": [{"state": "the surface before the step", "is": "a minimum", "lengths_Å": {"Si49–Si41": 2.34}, "bonded_neighbours_Å": {"Si41": "Si50 2.33, Si37 2.34, Si49 2.34, Si34 2.37", "Si49": "F73 1.59, O81 1.63, Si41 2.34, Si52 2.41"}, "hirshfeld_charges_e": {"Si41": -0.02, "Si49": 0.33}, "gap_eV": {"r²SCAN+rVV10": 1.66, "HSE06-D3(BJ)": 2.1}, "band_edges_from_the_vacuum_eV": {"r²SCAN+rVV10": {"highest_filled": -6.86, "lowest_empty": -5.2}, "HSE06-D3(BJ)": {"highest_filled": -7.22, "lowest_empty": -5.11}}, "dipole_e_Å": -1.05}, {"state": "the arriving gas", "is": "a molecule of HF", "lengths_Å": {"F82–H83": 0.92}, "stiff_vibrations_per_cm": [4055], "bonded_neighbours_Å": {"F82": "H83 0.92", "H83": "F82 0.92"}, "hirshfeld_charges_e": {"F82": -0.22, "H83": 0.22}, "homo_lumo_gap_eV": {"r²SCAN+rVV10": 9.72, "HSE06-D3(BJ)": 10.73}}, {"state": "the path's start", "is": "a minimum", "energy_eV": -0.47, "lengths_Å": {"Si49–F82": 3.3, "Si41–H83": 3.25, "F82–H83": 0.93, "Si49–Si41": 2.34}, "stiff_vibrations_per_cm": [3817], "bonded_neighbours_Å": {"Si41": "Si50 2.32, Si37 2.34, Si49 2.34, Si34 2.37", "Si49": "F73 1.59, O81 1.63, Si41 2.34, Si52 2.41", "F82": "H83 0.93", "H83": "F82 0.93"}, "hirshfeld_charges_e": {"Si41": -0.02, "Si49": 0.33, "F82": -0.17, "H83": 0.18}, "gap_eV": {"r²SCAN+rVV10": 1.66, "HSE06-D3(BJ)": 2.11}, "dipole_e_Å": -0.91}, {"state": "the saddle", "is": "a saddle", "energy_eV": 1.07, "lengths_Å": {"Si49–F82": 1.88, "Si41–H83": 2.11, "F82–H83": 1.01, "Si49–Si41": 2.79}, "angles_deg": {"H83–F82–Si49": 91, "Si41–Si49–F82": 77, "F82–H83–Si41": 143, "Si49–Si41–H83": 50}, "imaginary_wavenumber_per_cm": 367, "stiff_vibrations_per_cm": [2453], "bonded_neighbours_Å": {"Si41": "Si50 2.33, Si37 2.34, Si34 2.39, Si49 2.79", "Si49": "F73 1.60, F82 1.88, O81 1.62, Si52 2.41, Si41 2.79", "F82": "H83 1.01, Si49 1.88", "H83": "F82 1.01"}, "hirshfeld_charges_e": {"Si41": -0.07, "Si49": 0.39, "F82": -0.03, "H83": 0.13}, "gap_eV": {"r²SCAN+rVV10": 1.59, "HSE06-D3(BJ)": 2.01}, "dipole_e_Å": -0.93}, {"state": "the path's end", "is": "a minimum", "energy_eV": -1.49, "lengths_Å": {"Si49–F82": 1.58, "Si41–H83": 1.47, "F82–H83": 2.57, "Si49–Si41": 3.85}, "stiff_vibrations_per_cm": [2313], "bonded_neighbours_Å": {"Si41": "H83 1.47, Si34 2.33, Si50 2.34, Si37 2.35", "Si49": "F82 1.58, F73 1.58, O81 1.63, Si52 2.35", "F82": "Si49 1.58", "H83": "Si41 1.47"}, "hirshfeld_charges_e": {"Si41": 0.04, "Si49": 0.47, "F82": -0.17, "H83": -0.07}, "gap_eV": {"r²SCAN+rVV10": 1.68, "HSE06-D3(BJ)": 2.13}, "dipole_e_Å": -1.02}]}, "structures": {"about": "Positions in Å of the reacting groups and the atoms that hold them, with the vacuum along +z. The minima and saddles are r²SCAN+rVV10's. The slab is periodic in its plane, so two bonded atoms may be printed a cell apart.", "the path's start": "Si34 2.72 8.14 12.48; Si37 5.47 5.43 12.24; Si41 4.21 6.75 13.70; Si49 3.58 5.09 15.22; Si50 5.99 7.66 14.88; Si52 5.04 3.19 14.97; F73 3.75 5.58 16.73; O81 2.00 4.76 14.98; F82 2.85 8.20 16.05; H83 3.63 8.18 16.56", "the saddle": "Si34 2.76 8.11 12.50; Si37 5.43 5.43 12.31; Si41 4.17 6.70 13.82; Si49 3.44 4.70 15.62; Si50 6.01 7.69 14.85; Si52 5.13 3.11 14.98; F73 3.13 3.91 16.99; O81 1.99 4.80 14.90; F82 3.46 6.25 16.68; H83 3.76 6.81 15.89", "the path's end": "Si34 2.73 8.23 12.37; Si37 5.39 5.43 12.28; Si41 4.17 6.91 13.64; Si49 3.47 4.03 16.10; Si50 5.95 7.70 14.92; Si52 5.21 2.87 15.03; F73 2.87 3.03 17.17; O81 2.28 4.46 15.08; F82 3.93 5.33 16.87; H83 3.27 6.20 14.55"}, "run_times": ["relaxations with the learned potential PET-MAD and D3(BJ) (81 atoms): 60 s on 8 vCPUs (AMD EPYC).", "search for the step's paths with the learned potential PET-MAD and D3(BJ) (83 atoms): 640 s on 16 vCPUs (AMD EPYC).", "starts for a second search with the learned potential PET-MAD and D3(BJ) (83 atoms): 202 s on 8 vCPUs (Intel Xeon).", "searches for saddles and their ends with a learned potential, and not DFT (83 atoms): 46 s on one shared H100.", "single points on a second search's paths with the learned potential PET-MAD and D3(BJ) (83 atoms): 42 s on 4 vCPUs (AMD EPYC).", "search for the lowest product with the learned potential PET-MAD and D3(BJ) (83 atoms): 142 s on 16 vCPUs (Intel Xeon).", "first guesses at the step's saddles with the learned potential PET-MAD and D3(BJ) (83 atoms): 171 s on 16 vCPUs (Intel Xeon).", "relaxations with a learned potential, and not DFT (83 atoms): 33 s on one shared H100.", "checks of the proposed structures with the learned potential PET-MAD and D3(BJ) (83 atoms): 30 s on 8 vCPUs (AMD EPYC).", "single points of a molecule or a capped cluster in HSE06-D3(BJ), ωB97M-V, r²SCAN+rVV10, in a triple-zeta basis, in PySCF, 4 runs (23 to 25 atoms): 237 to 300 s each on 16 vCPUs (AMD EPYC, Intel Xeon).", "single points of a molecule or a capped cluster in HSE06-D3(BJ), ωB97M-V, r²SCAN+rVV10, in a triple-zeta basis, in PySCF (2 atoms): 10 s on 8 vCPUs (AMD EPYC)."]}